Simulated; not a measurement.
{"series": "A film of a wurtzite-type crystal (0001), 10 cation planes thick, at the polar bulk's lattice, between Al(111) electrodes", "what_changes": "the film", "about": "These values are gathered from the members' own records, and the series may have further members that aren't given here. A pair of members is compared in the methods that have both. The methods disagree on it if two put it in opposite orders, each by more than any stated margin, and it's otherwise too close to tell if one is within that margin. Signs are counted likewise. A percentage is null where the mean size is within the margin. Agreement between methods doesn't show that they're right.", "quantities": [{"quantity": "the electron barrier at the top electrode, with the polarisation pointing towards it, with HSE06's band edges, in eV", "methods_and_checks": ["Each is a shorted, periodic stack at 0 K, relaxed in r²SCAN+rVV10 in VASP from one domain, with interfaces that the learned potential PET-MAD proposed. The other methods are single points on that structure. The electrodes are strained onto the film, by amounts and in cells that can differ between members. An alloy is one ordered arrangement. A stack with an electrode of pure Fe, Co or Ni has collinear spin, and any other has no spin, even if it's magnetic. A barrier is the distance from the Fermi level to the film's band edge, extrapolated to its outermost cations along the straight line of the electrostatic potential at its middle's atoms, whose slope is the field. In a polar (001) fluorite that line is fitted with a tail from each face, which falls to 31% a plane, so its field is the one that the middle would have without the faces' distortions. The values with HSE06's edges are r²SCAN+rVV10's, moved by HSE06's shift of the edge in the film's bulk, so for one bulk their changes are r²SCAN+rVV10's own. These ideal interfaces miss our marks against measured ones, which are rough, oxidised and full of defects. Our 52 barriers with HSE06's edges are a mean of 0.6 eV (28%) off, counting three that we couldn't calculate as wholly wrong, and their changes between electrodes 0.47 eV (94%), with 71% of signs right. In GaN the Fermi level always came out too near the valence band, by up to 1.2 eV. In our own tests, HSE06 in the whole stack differed from its edges alone by a mean of 0.15 eV, and by up to 0.7 (25%). An electrode twice as thick moved two stacks' barriers by up to 0.07 eV (3%), and Quantum ESPRESSO matched VASP's PBEsol barriers to a mean of 0.01 eV (under 1%). Faces of nearly the same energy can have very different barriers, and the search can miss a lower one. Between HfO₂, Hf₀.₅Zr₀.₅O₂ and ZrO₂ on one electrode, beyond the usual shift between those films, 30% of the barriers differed by over 0.25 eV (14% of their mean), and the worst by 2.5 eV, which can reverse the change on switching. So such a difference may come from the face that was found, and not from the film or electrode."], "members": [{"member": "AlN", "note": "Its cell has 58 Å², with an electrode strained by up to 3%. It has doubts on a distorted electrode.", "HSE06's edges on r²SCAN+rVV10's line-up": 2.43}, {"member": "Al₀.₆₇Sc₀.₃₃N", "note": "Its cell has 28 Å², with an electrode strained by up to 1%. It has doubts on a distorted electrode.", "HSE06's edges on r²SCAN+rVV10's line-up": 1.46}]}, {"quantity": "the electron barrier at the top electrode, with the polarisation pointing towards it, in eV", "methods_and_checks": ["Each is a shorted, periodic stack at 0 K, relaxed in r²SCAN+rVV10 in VASP from one domain, with interfaces that the learned potential PET-MAD proposed. The other methods are single points on that structure. The electrodes are strained onto the film, by amounts and in cells that can differ between members. An alloy is one ordered arrangement. A stack with an electrode of pure Fe, Co or Ni has collinear spin, and any other has no spin, even if it's magnetic. A barrier is the distance from the Fermi level to the film's band edge, extrapolated to its outermost cations along the straight line of the electrostatic potential at its middle's atoms, whose slope is the field. In a polar (001) fluorite that line is fitted with a tail from each face, which falls to 31% a plane, so its field is the one that the middle would have without the faces' distortions. These ideal interfaces miss our marks against measured ones, which are rough, oxidised and full of defects. Our 52 barriers with HSE06's edges are a mean of 0.6 eV (28%) off, counting three that we couldn't calculate as wholly wrong, and their changes between electrodes 0.47 eV (94%), with 71% of signs right. In GaN the Fermi level always came out too near the valence band, by up to 1.2 eV. In our own tests, HSE06 in the whole stack differed from its edges alone by a mean of 0.15 eV, and by up to 0.7 (25%). An electrode twice as thick moved two stacks' barriers by up to 0.07 eV (3%), and Quantum ESPRESSO matched VASP's PBEsol barriers to a mean of 0.01 eV (under 1%). Faces of nearly the same energy can have very different barriers, and the search can miss a lower one. Between HfO₂, Hf₀.₅Zr₀.₅O₂ and ZrO₂ on one electrode, beyond the usual shift between those films, 30% of the barriers differed by over 0.25 eV (14% of their mean), and the worst by 2.5 eV, which can reverse the change on switching. So such a difference may come from the face that was found, and not from the film or electrode."], "members": [{"member": "AlN", "note": "Its cell has 58 Å², with an electrode strained by up to 3%. It has doubts on a distorted electrode.", "r²SCAN+rVV10": 2.33, "PBEsol": 1.88, "LDA": 1.95, "RPBE": 1.98, "TASK": 3.12}, {"member": "Al₀.₆₇Sc₀.₃₃N", "note": "Its cell has 28 Å², with an electrode strained by up to 1%. It has doubts on a distorted electrode.", "r²SCAN+rVV10": 1.12, "PBEsol": 0.85, "LDA": 0.79, "RPBE": 0.98, "TASK": 1.47}], "agreement": {"margin": 0.05, "all methods": {"on_each_member's_sign": {"agree": 2, "disagree": 0}, "on_each_pair's_order": {"agree": 1, "disagree": 0}}, "PBEsol against r²SCAN+rVV10": {"on_each_member's_sign": {"agree": 2, "disagree": 0}, "on_each_pair's_order": {"agree": 1, "disagree": 0}, "mean_difference": -0.36, "mean_absolute_difference_as_percent_of_the_mean_size": 20.9, "mean_absolute_difference_in_changes_between_members_as_percent_of_their_mean_size": 14.9}, "LDA against r²SCAN+rVV10": {"on_each_member's_sign": {"agree": 2, "disagree": 0}, "on_each_pair's_order": {"agree": 1, "disagree": 0}, "mean_difference": -0.355, "mean_absolute_difference_as_percent_of_the_mean_size": 20.6, "mean_absolute_difference_in_changes_between_members_as_percent_of_their_mean_size": 4.1}, "RPBE against r²SCAN+rVV10": {"on_each_member's_sign": {"agree": 2, "disagree": 0}, "on_each_pair's_order": {"agree": 1, "disagree": 0}, "mean_difference": -0.245, "mean_absolute_difference_as_percent_of_the_mean_size": 14.2, "mean_absolute_difference_in_changes_between_members_as_percent_of_their_mean_size": 17.4}, "TASK against r²SCAN+rVV10": {"on_each_member's_sign": {"agree": 2, "disagree": 0}, "on_each_pair's_order": {"agree": 1, "disagree": 0}, "mean_difference": 0.57, "mean_absolute_difference_as_percent_of_the_mean_size": 33.0, "mean_absolute_difference_in_changes_between_members_as_percent_of_their_mean_size": 36.4}}}, {"quantity": "the electron barrier at the top electrode, with the polarisation pointing away from it, with HSE06's band edges, in eV", "methods_and_checks": ["Each is a shorted, periodic stack at 0 K, relaxed in r²SCAN+rVV10 in VASP from one domain, with interfaces that the learned potential PET-MAD proposed. The other methods are single points on that structure. The electrodes are strained onto the film, by amounts and in cells that can differ between members. An alloy is one ordered arrangement. A stack with an electrode of pure Fe, Co or Ni has collinear spin, and any other has no spin, even if it's magnetic. A barrier is the distance from the Fermi level to the film's band edge, extrapolated to its outermost cations along the straight line of the electrostatic potential at its middle's atoms, whose slope is the field. In a polar (001) fluorite that line is fitted with a tail from each face, which falls to 31% a plane, so its field is the one that the middle would have without the faces' distortions. The values with HSE06's edges are r²SCAN+rVV10's, moved by HSE06's shift of the edge in the film's bulk, so for one bulk their changes are r²SCAN+rVV10's own. These ideal interfaces miss our marks against measured ones, which are rough, oxidised and full of defects. Our 52 barriers with HSE06's edges are a mean of 0.6 eV (28%) off, counting three that we couldn't calculate as wholly wrong, and their changes between electrodes 0.47 eV (94%), with 71% of signs right. In GaN the Fermi level always came out too near the valence band, by up to 1.2 eV. In our own tests, HSE06 in the whole stack differed from its edges alone by a mean of 0.15 eV, and by up to 0.7 (25%). An electrode twice as thick moved two stacks' barriers by up to 0.07 eV (3%), and Quantum ESPRESSO matched VASP's PBEsol barriers to a mean of 0.01 eV (under 1%). Faces of nearly the same energy can have very different barriers, and the search can miss a lower one. Between HfO₂, Hf₀.₅Zr₀.₅O₂ and ZrO₂ on one electrode, beyond the usual shift between those films, 30% of the barriers differed by over 0.25 eV (14% of their mean), and the worst by 2.5 eV, which can reverse the change on switching. So such a difference may come from the face that was found, and not from the film or electrode."], "members": [{"member": "AlN", "note": "Its cell has 58 Å², with an electrode strained by up to 3%. It has doubts on a distorted electrode.", "HSE06's edges on r²SCAN+rVV10's line-up": 2.34}, {"member": "Al₀.₆₇Sc₀.₃₃N", "note": "Its cell has 28 Å², with an electrode strained by up to 1%. It has doubts on a distorted electrode.", "HSE06's edges on r²SCAN+rVV10's line-up": 1.29}]}, {"quantity": "the electron barrier at the top electrode, with the polarisation pointing away from it, in eV", "methods_and_checks": ["Each is a shorted, periodic stack at 0 K, relaxed in r²SCAN+rVV10 in VASP from one domain, with interfaces that the learned potential PET-MAD proposed. The other methods are single points on that structure. The electrodes are strained onto the film, by amounts and in cells that can differ between members. An alloy is one ordered arrangement. A stack with an electrode of pure Fe, Co or Ni has collinear spin, and any other has no spin, even if it's magnetic. A barrier is the distance from the Fermi level to the film's band edge, extrapolated to its outermost cations along the straight line of the electrostatic potential at its middle's atoms, whose slope is the field. In a polar (001) fluorite that line is fitted with a tail from each face, which falls to 31% a plane, so its field is the one that the middle would have without the faces' distortions. These ideal interfaces miss our marks against measured ones, which are rough, oxidised and full of defects. Our 52 barriers with HSE06's edges are a mean of 0.6 eV (28%) off, counting three that we couldn't calculate as wholly wrong, and their changes between electrodes 0.47 eV (94%), with 71% of signs right. In GaN the Fermi level always came out too near the valence band, by up to 1.2 eV. In our own tests, HSE06 in the whole stack differed from its edges alone by a mean of 0.15 eV, and by up to 0.7 (25%). An electrode twice as thick moved two stacks' barriers by up to 0.07 eV (3%), and Quantum ESPRESSO matched VASP's PBEsol barriers to a mean of 0.01 eV (under 1%). Faces of nearly the same energy can have very different barriers, and the search can miss a lower one. Between HfO₂, Hf₀.₅Zr₀.₅O₂ and ZrO₂ on one electrode, beyond the usual shift between those films, 30% of the barriers differed by over 0.25 eV (14% of their mean), and the worst by 2.5 eV, which can reverse the change on switching. So such a difference may come from the face that was found, and not from the film or electrode."], "members": [{"member": "AlN", "note": "Its cell has 58 Å², with an electrode strained by up to 3%. It has doubts on a distorted electrode.", "r²SCAN+rVV10": 2.25, "PBEsol": 1.81, "LDA": 1.9, "RPBE": 1.91, "TASK": 2.98}, {"member": "Al₀.₆₇Sc₀.₃₃N", "note": "Its cell has 28 Å², with an electrode strained by up to 1%. It has doubts on a distorted electrode.", "r²SCAN+rVV10": 0.95, "PBEsol": 0.72, "LDA": 0.67, "RPBE": 0.83, "TASK": 1.26}], "agreement": {"margin": 0.05, "all methods": {"on_each_member's_sign": {"agree": 2, "disagree": 0}, "on_each_pair's_order": {"agree": 1, "disagree": 0}}, "PBEsol against r²SCAN+rVV10": {"on_each_member's_sign": {"agree": 2, "disagree": 0}, "on_each_pair's_order": {"agree": 1, "disagree": 0}, "mean_difference": -0.335, "mean_absolute_difference_as_percent_of_the_mean_size": 20.9, "mean_absolute_difference_in_changes_between_members_as_percent_of_their_mean_size": 16.2}, "LDA against r²SCAN+rVV10": {"on_each_member's_sign": {"agree": 2, "disagree": 0}, "on_each_pair's_order": {"agree": 1, "disagree": 0}, "mean_difference": -0.315, "mean_absolute_difference_as_percent_of_the_mean_size": 19.7, "mean_absolute_difference_in_changes_between_members_as_percent_of_their_mean_size": 5.4}, "RPBE against r²SCAN+rVV10": {"on_each_member's_sign": {"agree": 2, "disagree": 0}, "on_each_pair's_order": {"agree": 1, "disagree": 0}, "mean_difference": -0.23, "mean_absolute_difference_as_percent_of_the_mean_size": 14.4, "mean_absolute_difference_in_changes_between_members_as_percent_of_their_mean_size": 16.9}, "TASK against r²SCAN+rVV10": {"on_each_member's_sign": {"agree": 2, "disagree": 0}, "on_each_pair's_order": {"agree": 1, "disagree": 0}, "mean_difference": 0.52, "mean_absolute_difference_as_percent_of_the_mean_size": 32.5, "mean_absolute_difference_in_changes_between_members_as_percent_of_their_mean_size": 32.3}}}, {"quantity": "the upward polarisation in the film's middle, as a share of the bulk's at the same strain, after relaxing from the upward state", "methods_and_checks": ["Each is a shorted, periodic stack at 0 K, relaxed in r²SCAN+rVV10 in VASP from one domain, with interfaces that the learned potential PET-MAD proposed. The other methods are single points on that structure. The electrodes are strained onto the film, by amounts and in cells that can differ between members. An alloy is one ordered arrangement. A stack with an electrode of pure Fe, Co or Ni has collinear spin, and any other has no spin, even if it's magnetic. The barriers' changes on switching also miss our mark. Eight are a mean of 0.7 eV (130%) from measured ones, which is worse than guessing no change. SrRuO₃'s screening length on BaTiO₃ is 2.1 and 3.4 times two measured ones. An electrode twice as thick moved two stacks' changes by 0.05 eV (14 and 10%). Faces of nearly the same energy can have very different barriers, and the search can miss a lower one. Between HfO₂, Hf₀.₅Zr₀.₅O₂ and ZrO₂ on one electrode, beyond the usual shift between those films, 30% of the barriers differed by over 0.25 eV (14% of their mean), and the worst by 2.5 eV, which can reverse the change on switching. So such a difference may come from the face that was found, and not from the film or electrode."], "members": [{"member": "AlN", "note": "Its cell has 58 Å², with an electrode strained by up to 3%. It has doubts on a distorted electrode.", "r²SCAN+rVV10": 1.0}, {"member": "Al₀.₆₇Sc₀.₃₃N", "note": "Its cell has 28 Å², with an electrode strained by up to 1%. It has doubts on a distorted electrode.", "r²SCAN+rVV10": 1.01}]}, {"quantity": "the top electrode's electron barrier with the polarisation pointing away from it, less that with it pointing towards it, in eV", "methods_and_checks": ["Each is a shorted, periodic stack at 0 K, relaxed in r²SCAN+rVV10 in VASP from one domain, with interfaces that the learned potential PET-MAD proposed. The other methods are single points on that structure. The electrodes are strained onto the film, by amounts and in cells that can differ between members. An alloy is one ordered arrangement. A stack with an electrode of pure Fe, Co or Ni has collinear spin, and any other has no spin, even if it's magnetic. A barrier is the distance from the Fermi level to the film's band edge, extrapolated to its outermost cations along the straight line of the electrostatic potential at its middle's atoms, whose slope is the field. In a polar (001) fluorite that line is fitted with a tail from each face, which falls to 31% a plane, so its field is the one that the middle would have without the faces' distortions. A cubic electrode on a perovskite starts from one registry in both polarities, and otherwise each polarity has its own lowest interfaces. A change in their bonding can outweigh the imperfect screening, and reverse the sign. The barriers' changes on switching also miss our mark. Eight are a mean of 0.7 eV (130%) from measured ones, which is worse than guessing no change. SrRuO₃'s screening length on BaTiO₃ is 2.1 and 3.4 times two measured ones. An electrode twice as thick moved two stacks' changes by 0.05 eV (14 and 10%). Faces of nearly the same energy can have very different barriers, and the search can miss a lower one. Between HfO₂, Hf₀.₅Zr₀.₅O₂ and ZrO₂ on one electrode, beyond the usual shift between those films, 30% of the barriers differed by over 0.25 eV (14% of their mean), and the worst by 2.5 eV, which can reverse the change on switching. So such a difference may come from the face that was found, and not from the film or electrode."], "members": [{"member": "AlN", "note": "Its cell has 58 Å², with an electrode strained by up to 3%. It has doubts on a distorted electrode.", "r²SCAN+rVV10": -0.09, "PBEsol": -0.07, "LDA": -0.06, "RPBE": -0.07, "TASK": -0.14}, {"member": "Al₀.₆₇Sc₀.₃₃N", "note": "Its cell has 28 Å², with an electrode strained by up to 1%. It has doubts on a distorted electrode.", "r²SCAN+rVV10": -0.17, "PBEsol": -0.13, "LDA": -0.12, "RPBE": -0.15, "TASK": -0.21}], "agreement": {"margin": 0.05, "all methods": {"on_each_member's_sign": {"agree": 2, "disagree": 0}, "on_each_pair's_order": {"agree": 1, "disagree": 0}}, "PBEsol against r²SCAN+rVV10": {"on_each_member's_sign": {"agree": 2, "disagree": 0}, "on_each_pair's_order": {"agree": 1, "disagree": 0}, "mean_difference": 0.03, "mean_absolute_difference_as_percent_of_the_mean_size": 23.1, "mean_absolute_difference_in_changes_between_members_as_percent_of_their_mean_size": 25.0}, "LDA against r²SCAN+rVV10": {"on_each_member's_sign": {"agree": 2, "disagree": 0}, "on_each_pair's_order": {"agree": 1, "disagree": 0}, "mean_difference": 0.04, "mean_absolute_difference_as_percent_of_the_mean_size": 30.8, "mean_absolute_difference_in_changes_between_members_as_percent_of_their_mean_size": 25.0}, "RPBE against r²SCAN+rVV10": {"on_each_member's_sign": {"agree": 2, "disagree": 0}, "on_each_pair's_order": {"agree": 1, "disagree": 0}, "mean_difference": 0.02, "mean_absolute_difference_as_percent_of_the_mean_size": 15.4, "mean_absolute_difference_in_changes_between_members_as_percent_of_their_mean_size": 0.0}, "TASK against r²SCAN+rVV10": {"on_each_member's_sign": {"agree": 2, "disagree": 0}, "on_each_pair's_order": {"agree": 1, "disagree": 0}, "mean_difference": -0.045, "mean_absolute_difference_as_percent_of_the_mean_size": 34.6, "mean_absolute_difference_in_changes_between_members_as_percent_of_their_mean_size": 12.5}}}, {"quantity": "the top electrode's effective screening length, in Å", "methods_and_checks": ["Each is a shorted, periodic stack at 0 K, relaxed in r²SCAN+rVV10 in VASP from one domain, with interfaces that the learned potential PET-MAD proposed. The other methods are single points on that structure. The electrodes are strained onto the film, by amounts and in cells that can differ between members. An alloy is one ordered arrangement. A stack with an electrode of pure Fe, Co or Ni has collinear spin, and any other has no spin, even if it's magnetic. A barrier is the distance from the Fermi level to the film's band edge, extrapolated to its outermost cations along the straight line of the electrostatic potential at its middle's atoms, whose slope is the field. In a polar (001) fluorite that line is fitted with a tail from each face, which falls to 31% a plane, so its field is the one that the middle would have without the faces' distortions. The effective screening length is ε₀ times the barrier's change on switching, over the displacement field's. A cubic electrode on a perovskite starts from one registry in both polarities, and otherwise each polarity has its own lowest interfaces. A change in their bonding can outweigh the imperfect screening, and reverse the sign. The barriers' changes on switching also miss our mark. Eight are a mean of 0.7 eV (130%) from measured ones, which is worse than guessing no change. SrRuO₃'s screening length on BaTiO₃ is 2.1 and 3.4 times two measured ones. An electrode twice as thick moved two stacks' changes by 0.05 eV (14 and 10%). Faces of nearly the same energy can have very different barriers, and the search can miss a lower one. Between HfO₂, Hf₀.₅Zr₀.₅O₂ and ZrO₂ on one electrode, beyond the usual shift between those films, 30% of the barriers differed by over 0.25 eV (14% of their mean), and the worst by 2.5 eV, which can reverse the change on switching. So such a difference may come from the face that was found, and not from the film or electrode."], "members": [{"member": "AlN", "note": "Its cell has 58 Å², with an electrode strained by up to 3%. It has doubts on a distorted electrode.", "r²SCAN+rVV10": -0.003}, {"member": "Al₀.₆₇Sc₀.₃₃N", "note": "Its cell has 28 Å², with an electrode strained by up to 1%. It has doubts on a distorted electrode.", "r²SCAN+rVV10": -0.007}]}, {"quantity": "the field along the polarisation, in MV/cm", "methods_and_checks": ["Each is a shorted, periodic stack at 0 K, relaxed in r²SCAN+rVV10 in VASP from one domain, with interfaces that the learned potential PET-MAD proposed. The other methods are single points on that structure. The electrodes are strained onto the film, by amounts and in cells that can differ between members. An alloy is one ordered arrangement. A stack with an electrode of pure Fe, Co or Ni has collinear spin, and any other has no spin, even if it's magnetic. A barrier is the distance from the Fermi level to the film's band edge, extrapolated to its outermost cations along the straight line of the electrostatic potential at its middle's atoms, whose slope is the field. In a polar (001) fluorite that line is fitted with a tail from each face, which falls to 31% a plane, so its field is the one that the middle would have without the faces' distortions. A cubic electrode on a perovskite starts from one registry in both polarities, and otherwise each polarity has its own lowest interfaces. A change in their bonding can outweigh the imperfect screening, and reverse the sign. The barriers' changes on switching also miss our mark. Eight are a mean of 0.7 eV (130%) from measured ones, which is worse than guessing no change. SrRuO₃'s screening length on BaTiO₃ is 2.1 and 3.4 times two measured ones. An electrode twice as thick moved two stacks' changes by 0.05 eV (14 and 10%). Faces of nearly the same energy can have very different barriers, and the search can miss a lower one. Between HfO₂, Hf₀.₅Zr₀.₅O₂ and ZrO₂ on one electrode, beyond the usual shift between those films, 30% of the barriers differed by over 0.25 eV (14% of their mean), and the worst by 2.5 eV, which can reverse the change on switching. So such a difference may come from the face that was found, and not from the film or electrode."], "members": [{"member": "AlN", "note": "Its cell has 58 Å², with an electrode strained by up to 3%. It has doubts on a distorted electrode.", "r²SCAN+rVV10": 0.38, "PBEsol": 0.31, "LDA": 0.26, "RPBE": 0.33, "TASK": 0.63}, {"member": "Al₀.₆₇Sc₀.₃₃N", "note": "Its cell has 28 Å², with an electrode strained by up to 1%. It has doubts on a distorted electrode.", "r²SCAN+rVV10": 0.74, "PBEsol": 0.58, "LDA": 0.55, "RPBE": 0.65, "TASK": 0.92}], "agreement": {"margin": 0.3, "all methods": {"on_each_member's_sign": {"agree": 1, "disagree": 0, "too_close_to_tell": 1}, "on_each_pair's_order": {"agree": 0, "disagree": 0, "too_close_to_tell": 1}}, "PBEsol against r²SCAN+rVV10": {"on_each_member's_sign": {"agree": 2, "disagree": 0}, "on_each_pair's_order": {"agree": 0, "disagree": 0, "too_close_to_tell": 1}, "mean_difference": -0.115, "mean_absolute_difference_as_percent_of_the_mean_size": 20.5, "mean_absolute_difference_in_changes_between_members_as_percent_of_their_mean_size": 25.0}, "LDA against r²SCAN+rVV10": {"on_each_member's_sign": {"agree": 1, "disagree": 0, "too_close_to_tell": 1}, "on_each_pair's_order": {"agree": 0, "disagree": 0, "too_close_to_tell": 1}, "mean_difference": -0.155, "mean_absolute_difference_as_percent_of_the_mean_size": 27.7, "mean_absolute_difference_in_changes_between_members_as_percent_of_their_mean_size": 19.4}, "RPBE against r²SCAN+rVV10": {"on_each_member's_sign": {"agree": 2, "disagree": 0}, "on_each_pair's_order": {"agree": 1, "disagree": 0}, "mean_difference": -0.07, "mean_absolute_difference_as_percent_of_the_mean_size": 12.5, "mean_absolute_difference_in_changes_between_members_as_percent_of_their_mean_size": 11.1}, "TASK against r²SCAN+rVV10": {"on_each_member's_sign": {"agree": 2, "disagree": 0}, "on_each_pair's_order": {"agree": 0, "disagree": 0, "too_close_to_tell": 1}, "mean_difference": 0.215, "mean_absolute_difference_as_percent_of_the_mean_size": 38.4, "mean_absolute_difference_in_changes_between_members_as_percent_of_their_mean_size": 19.4}}}]}